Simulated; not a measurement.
{"formula": "YHf2Fe9", "space_group": "R-3m", "property": "relaxed structure and formation energy", "method": {"name": "r²SCAN", "program": "dft", "known_error": "On magnetic metals in our tests, it missed measured formation enthalpies by 0.08 eV per atom and volumes by 2% on average. Its competing phases and elements may have used any of our builds. Put on one zero, their energies agreed within 0.13 meV per atom in nine of ten, but about one magnetic run in fifty ended in another state."}, "notes": ["A learned potential took the relaxation's first steps, and DFT finished it. No distortion of lower symmetry was looked for, except any that an order of spins or orbitals brings, so the crystal may be unstable against one.", "The values with spin–orbit coupling rest on a further run, with no atom moved and the spins started along c. All the others leave it out.", "The hull is built from a list of measured and predicted phases of these elements, in the same method. Most of those were relaxed by a learned potential and then loosely by DFT, which in a few left the potential's cell as it was.", "In our tests the cohesive energies of 22 transition metals missed by 0.4 eV per atom on average, and a compound carries its elements' errors in proportion.", "The states at the Fermi level are averaged over about 0.1 eV.", "A label such as Fe1 counts that element's sites, in the structure's order.", "The formation energy is relative to hcp Y (ferromagnetic in r²SCAN, unlike the real metal; the moments lower that metal by about 40 meV per Y atom), hcp Hf and ferromagnetic bcc Fe.", "Our list of phases has no other structure of this formula, so none was compared.", "r²SCAN puts the magnetic metals Cr, Fe and Co too low in energy beside many of their compounds, so one that has been made can seem unstable, most of all where that element is among its competing phases. In our tests, the formation energies of CoSb, Co₂P, Zr₂Co, HfCo₂, FeGe, FeSi and Cr₃Si lay about 0.1 to 0.2 eV per atom above measured ones, but those of Pt's alloys with Cr or Fe (CrPt₃, FePt, FePt₃ and Fe₃Pt) lay about as far below.", "r²SCAN can give a metal moments that are too large, or that the real one lacks, and can choose the wrong order."], "structure": {"cell": {"a": 5.011, "c": 23.943}, "sites": [["Y", "3a", 0, 0, 0], ["Hf", "6c", 0, 0, 0.1432], ["Fe", "3b", 0, 0, 0.5], ["Fe", "6c", 0, 0, 0.333], ["Fe", "18h", 0.1656, 0.8344, 0.2487]], "relaxed_in": "r²SCAN", "before_relaxation": {"source": "a calculated one from the Alexandria database", "space_group": "R-3m", "cell": {"a": 4.977, "c": 23.805}, "sites": [["Y", "3a", 0, 0, 0], ["Hf", "6c", 0, 0, 0.1429], ["Fe", "3b", 0, 0, 0.5], ["Fe", "6c", 0, 0, 0.333], ["Fe", "18h", 0.1652, 0.8348, 0.2483]]}}, "values": {"formation_energy_eV_per_atom": -0.135, "energy_above_hull_meV_per_atom": 1, "cohesive_energy_eV_per_atom": 5.04, "band_gap_eV": 0.0, "states_at_fermi_level_per_eV_per_atom": 0.45, "unenhanced_sommerfeld_coefficient_mJ_per_K2_per_mol_of_atoms": 1.06, "density_g_per_cm3": 9.08, "volume_Å3_per_atom": 14.46, "magnetic_order": "ferrimagnetic", "kind_of_order_is_decided_in_this_method": true, "net_moment_μB_per_formula_unit": 18.29, "formation_energy_with_spin_orbit_eV_per_atom": -0.137, "band_gap_with_spin_orbit_eV": 0.0, "states_at_fermi_level_with_spin_orbit_per_eV_per_atom": 0.44, "dimensions_of_bonding": 3, "is_polar": false, "nearest_neighbours_Å": {"Fe–Fe": 2.45, "Hf–Fe": 2.87, "Y–Fe": 2.89}, "neighbours": {"Y": "18 Fe (6 at 2.89 and 12 at 3.22 Å) and 2 Hf at 3.43 Å", "Hf": "12 Fe (6 at 2.87, 3 at 2.91 and 3 at 2.95 Å), 3 Hf at 3.10 Å and 1 Y at 3.43 Å", "Fe1": "6 Fe at 2.45 Å and 6 Hf at 2.95 Å [icosahedron]", "Fe2": "9 Fe (3 at 2.48, 3 at 2.50 and 3 at 2.89 Å) and 3 Y at 2.89 Å", "Fe3": "7 Fe at 2.45 to 2.52 Å, 3 Hf (2 at 2.87 and 1 at 2.91 Å) and 2 Y at 3.22 Å [icosahedron]"}, "lowest_mixture_of_other_formulas": [{"formula": "HfFe2", "space_group": "Fd-3m", "share_of_atoms": 0.403, "formation_energy_eV_per_atom": -0.256, "structure_is_from": "the Materials Project"}, {"formula": "Y6Fe23", "space_group": "Fm-3m", "share_of_atoms": 0.403, "formation_energy_eV_per_atom": -0.017, "structure_is_from": "the Materials Project"}, {"formula": "HfFe5", "space_group": "F-43m", "share_of_atoms": 0.194, "formation_energy_eV_per_atom": -0.133, "structure_is_by_analogy": true}], "energy_above_that_mixture_meV_per_atom": 1}, "notes_on_the_results": {"notes": ["The relaxed crystal is itself among the listed phases, one from Alexandria."]}, "run_times": {"relaxation_and_ground_state": ["The learned potential PET-OMat, first guess at the structure, which DFT may not use (12 atoms): 10 s on 4 vCPUs (AMD EPYC).", "r²SCAN single point, 3 runs (12 atoms, spin-polarised): from 28 s (64 k-points) to 54 s (256 k-points, light settings) on 4 vCPUs (AMD EPYC), summing to 2.2 min.", "r²SCAN relaxation, 5 runs (spin-polarised): from 17 s (12 atoms, 256 k-points, 6 steps) to 49 s (24 atoms, 128 k-points, 5 steps) on 16 vCPUs (AMD EPYC), summing to 2.5 min.", "r²SCAN single point, 10 runs (12 atoms, 256 k-points, light settings): from 14 s to 43 s (spin-polarised) on 4 vCPUs (AMD EPYC), summing to 4.9 min.", "r²SCAN single point, 11 runs (spin-polarised): from 13 s (12 atoms, 500 k-points) to 84 s (24 atoms, 128 k-points, light settings) on 16 vCPUs (AMD EPYC), summing to 7.8 min.", "r²SCAN single point with band energies (12 atoms, 500 k-points, bands at 150 k-points, spin-polarised): 23 s on 16 vCPUs (AMD EPYC).", "r²SCAN single point with density of states (12 atoms, 108 k-points, 864-point k-mesh for the density of states, spin-polarised): 20 s on 16 vCPUs (AMD EPYC).", "r²SCAN+SOC single point with density of states (12 atoms, 108 k-points, 864-point k-mesh for the density of states): 36 s on 16 vCPUs (AMD EPYC).", "Together these used 3.6 vCPU-hours."]}}